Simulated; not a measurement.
{"formula": "Nb2FeB2", "space_group": "P4/mbm", "property": "surface energy and work function", "of": {"face": "(1 1 0)", "terminations": ["half a plane of B, with Nb at 0.62 Å beneath it as cut", "half a plane of B, with Nb2B2 at 0.90 Å beneath it as cut"]}, "method": {"name": "r²SCAN on a slab", "program": "dft", "known_error": "In our r²SCAN tests on four faces of Fe and Ni, work functions were 0.25 to 1.0 eV too low, and Fe's mean surface energy matched measurement; other magnets' are untested."}, "notes": ["The slab was started in the crystal's magnetic order, and no other was tried at the face.", "The surface stress is rough: in our test on one face of a metal, it went from 0.8 to 1.9 N/m with the mesh and the thickness.", "The moments are sizes, for each element's outermost atoms, however deep those lie. Each is within a sphere whose radius is about 0.4 of its atom's shortest bond, so a change in that bond at the face changes the value by that alone.", "The cut leaves half of one plane on each side, and a face that ends in a whole plane can have very different values.", "The cut breaks 25.6 Nb–B (2.40 to 2.41 Å), 18.3 Nb–Nb (3.03 to 3.07 Å), 14.6 Nb–Fe (2.72 Å), 11.0 Fe–B (2.41 Å) and 1.8 B–B (1.80 Å) bonds per nm², for the two new faces together.", "The slab's two sides differ, so its energy and stress are their means, and any pair of numbers is in the order of the terminations.", "The slab is bare and stoichiometric. A learned potential (PET-OMat) chose its cut and starting positions, from which r²SCAN relaxed it, with its middle held. A reconstruction may have been missed, and no other thickness was tried.", "The remaining notes are on the crystal's structure and ground state.", "r²SCAN puts the magnetic metals Cr, Fe and Co too low in energy beside many of their compounds, so one that has been made can seem unstable, most of all where that element is among its competing phases.", "r²SCAN can give a metal moments that are too large, or that the real one lacks, and can choose the wrong order."], "structure": {"cell": {"a": 5.914, "c": 3.268}, "sites": [["Nb", "4g", 0.1812, 0.6812, 0], ["Fe", "2b", 0, 0, 0.5], ["B", "4h", 0.3925, 0.8925, 0.5]], "relaxed_in": "r²SCAN", "starting_structure": "a calculated one from the Materials Project", "slab": {"atoms": 60, "thickness_A": 12.5, "surface_cell": {"a": 6.54, "b": 8.36, "gamma": 90.0}}}, "values": {"mean_surface_energy_J_per_m2": 3.51, "work_function_eV": [4.41, 4.66], "mean_tensile_surface_stress_averaged_over_directions_N_per_m": 3.2, "outer_atoms_move_out_from_slab_middle_A": [{"B": -0.35}, {"B": -0.14}], "moment_within_spheres_of_topmost_atoms_μB": [{"Fe": 2.48}, {"Fe": 2.2}], "their_moment_within_spheres_in_the_crystal_μB": [{"Fe": 2.34}, {"Fe": 2.34}]}, "ground_state": {"method": "r²SCAN", "program": "dft", "energy_above_hull_meV_per_atom": 19, "magnetic_order": "antiferromagnetic"}, "notes_on_the_results": {"notes": ["Another cut of this face gives 3.35 J/m², as the mean of its two sides."]}, "run_times": {"this_property": ["The learned potential PET-OMat, first guess at the structure, which DFT may not use (10 atoms): 9 s on 4 vCPUs (AMD EPYC).", "The learned potential PET-OMat, screening and relaxations of candidate slabs, 3 runs (at most 96 atoms): from 35 s (1 face) to 2.0 min (11 faces) on 16 vCPUs (AMD EPYC), summing to 3.4 min.", "r²SCAN relaxation in a fixed cell, 5 runs (spin-polarised, cell with vacuum): from 59 s (20 atoms, 84 k-points, 6 steps) to 4.2 min (60 atoms, 30 k-points, 6 steps) on 16 vCPUs (AMD EPYC), summing to 10 min.", "r²SCAN single point, 10 runs (spin-polarised): from 37 s (10 atoms, 1,870 k-points) to 4.0 min (60 atoms, 63 k-points, cell with vacuum) on 16 vCPUs (AMD EPYC), summing to 16 min.", "Together these used 8.0 vCPU-hours.", "These runs were for 5 cuts of its faces together."]}}